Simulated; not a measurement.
{"formula": "Rb3(AsF6)F", "space_group": "P4/mbm", "property": "electric field gradients and quadrupole couplings", "method": {"name": "r²SCAN", "program": "dft", "known_error": "In our tests on 74 crystals, none a known magnet or with a U, 83 quadrupole couplings lay typically 10% from the measured ones, but small ones can be far off, and in four salts with nearly degenerate d orbitals Fe's Mössbauer splittings were mostly 1.6 to 3 times too large."}, "notes": ["The gradients are for atoms at rest. Vzz is the tensor's principal value of largest size. A coupling is the size of eQVzz/h, for the isotope's tabulated quadrupole moment Q (Stone, IAEA, INDC(NDS)-0833, 2021). A site's number counts its element's sites in the structure's order.", "The gradients are those of the magnetic state, whose order, uneven filling of the orbitals or slight distortion can give a site a gradient or an asymmetry that the structure's symmetry forbids. Where it makes a site's atoms differ, the largest is given. An NQR line leaves out the hyperfine field of that order, which would split it.", "The remaining notes are on the crystal's structure and ground state.", "r²SCAN can choose the wrong magnetic order, or give one to a crystal that really has none."], "caution": "The crystal's structure or ground state is in some doubt; see the notes after the results.", "values": {"sites": {"Rb1": {"Vzz_1e21_V_per_m2": -2.71, "asymmetry": 0.0, "isotope": "87Rb", "quadrupole_coupling_size_MHz": 8.76, "highest_NQR_line_MHz": 4.38}, "Rb2": {"Vzz_1e21_V_per_m2": 0.93, "asymmetry": 0.74, "isotope": "87Rb", "quadrupole_coupling_size_MHz": 2.99, "highest_NQR_line_MHz": 1.63}, "As": {"Vzz_1e21_V_per_m2": 0.91, "asymmetry": 0.36, "Vzz_axis": "at right angles to c", "isotope": "75As", "quadrupole_coupling_size_MHz": 6.81, "highest_NQR_line_MHz": 3.47}, "F1": {"Vzz_1e21_V_per_m2": 0.46, "asymmetry": 0.0}, "F2": {"Vzz_1e21_V_per_m2": 13.1, "asymmetry": 0.05}, "F3": {"Vzz_1e21_V_per_m2": 13.7, "asymmetry": 0.07}}}, "structure": {"cell": {"a": 8.103, "c": 5.972}, "sites": [["Rb", "2a", 0, 0, 0], ["Rb", "4h", 0.1892, 0.6892, 0.5], ["As", "2d", 0, 0.5, 0], ["F", "2b", 0, 0, 0.5], ["F", "4g", 0.1649, 0.6649, 0], ["F", "8k", 0.3856, 0.8856, 0.2286]], "relaxed_in": "r²SCAN", "starting_structure": "a calculated one from the Alexandria database"}, "ground_state": {"method": "r²SCAN", "program": "dft", "energy_above_hull_meV_per_atom": 83, "magnetic_order": "antiferromagnetic"}, "notes_on_the_results": {"notes": ["By Löwdin's projections, As's p orbital along the axis of Vzz holds 0.55 electrons, and the two across it 0.56 each on average. These counts move charge from anions to cations, so they compare only between sites with like neighbours, and to about 0.03 electron. In our tests an imbalance of under 0.2 electron followed the gradient poorly.", "The remaining notes are on the crystal's structure and ground state.", "Where a spin is spread over several atoms, as here, the gap in r²SCAN was typically about half of HSE06's in our tests."]}, "run_times": {"this_property": ["r²SCAN single point with electric field gradients (44 atoms, 64 k-points, spin-polarised): 66 s on 16 vCPUs (Intel Xeon).", "r²SCAN single point (44 atoms, 64 k-points, spin-polarised): 48 s on 16 vCPUs (Intel Xeon).", "Together these used 30 vCPU-minutes."]}}